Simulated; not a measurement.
{"formula": "YBiSe3", "space_group": "R3m", "property": "second-order optical susceptibility", "method": {"name": "r²SCAN perturbation theory to third order, for the electrons at low frequency with the ions held, on the structure from r²SCAN+rVV10", "program": "The DFT code, with our own scripts for the figures over directions", "known_error": "In our tests on CdTe, ZnGeP₂, GaAs and ZnO, whose gaps in r²SCAN are under 1.5 eV, the largest entries were 1.2, 1.2, 1.35 and 3.2 times those measured with infrared light (ZnO's by Zu et al., arXiv:2304.14532), and a smaller entry was far rougher."}, "notes": ["The response has local fields but no excitons, and keeps r²SCAN's own gap, which is about 1.4 eV on its k-mesh, though a mesh can miss the band edges.", "d is half of χ⁽²⁾, in Voigt's notation with x along a and z along c. Symmetry, and Kleinman's at low frequency, gives the entries that aren't listed, and all change sign in the inverted crystal.", "A powder's d is Kurtz and Perry's root mean square over orientations, which ignores phase matching. The largest d is a size, without its sign.", "If spin–orbit coupling, which this response leaves out, makes the real gap narrower than r²SCAN's is without it, the electrons' response is probably larger.", "Where a cation has a lone pair, as Pb, Bi and Sn can, r²SCAN can greatly overstate the polar distortion, as it did in PbTiO₃ and Sn₂P₂S₆.", "The tests that give the known error had no compound of Bi.", "The remaining notes are on the crystal's structure and ground state.", "Without spin–orbit coupling, the gap in r²SCAN+rVV10 of a compound of Pb, Bi or Po can be far wider than the real one, as it is in PbTe and Bi₂Te₃.", "With spin–orbit coupling a gap in r²SCAN+rVV10 is usually too narrow, so it needn't be nearer the real one than the gap without."], "structure": {"cell": {"a": 4.126, "c": 29.045}, "sites": [["Y", "3a", 0, 0, 0], ["Bi", "3a", 0, 0, 0.201], ["Se", "3a", 0, 0, 0.3815], ["Se", "3a", 0, 0, 0.6048], ["Se", "3a", 0, 0, 0.8151]], "relaxed_in": "r²SCAN+rVV10", "starting_structure": "a calculated one, made by putting other elements into a structure from the Materials Project or the Crystallography Open Database and relaxing it with the learned potential PET-OMat"}, "values": {"powder_d_pm_per_V": 81.2, "largest_d_with_pump_and_harmonic_polarised_alike_pm_per_V": 118, "light_polarised_for_that_d": "at θ = 71° from z and φ = −30° from x", "d_pm_per_V": {"d22": 89.3, "d33": -85.6, "d31": 51.5}, "refractive_indices_for_light_polarised": {"across c": 3.271, "along c": 2.707}, "miller_ratio_pm_per_V": 0.129}, "ground_state": {"method": "r²SCAN+rVV10", "program": "dft", "energy_above_hull_meV_per_atom": 36, "magnetic_order": "none"}, "notes_on_the_results": {"notes": ["Miller's ratio is the powder's d over the cube of the mean linear susceptibility. The run bounds its own numerical error at 0.02 pm/V in an entry of d."]}, "run_times": {"this_property": ["r²SCAN DFPT Raman tensors and χ⁽²⁾ with their ground state (5 atoms, 6×6×6 k-mesh, 9×9×9 k-mesh for the density and further k-points of its own for the field's response): 7.6 min on 16 vCPUs (Intel Xeon)."]}}